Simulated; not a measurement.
{"formula": "Ag8SiS6", "space_group": "Pna2_1", "property": "refractive index and optical absorption", "method": {"name": "r²SCAN by independent particles, moved to HSE06's gap, without excitons, local fields, phonons or spin–orbit coupling", "program": "dft", "known_error": "In our tests on 54 crystals with direct gaps over 1.2 eV, it missed the refractive index measured below the gap by 3% on average, while Abbe numbers were about a quarter too high, and absorption near the edge was often only half the measured."}, "notes": ["The onsets share the error of HSE06's gap. In our tests on 80 compounds of Cu or Ag, HSE06 missed the measured gap by 0.35 eV on average, and was usually too narrow.", "The remaining notes are on the crystal's structure and ground state.", "r²SCAN puts Cu's and Ag's filled d levels too high, so such a compound's gap is typically 0.6 to 1.1 eV too narrow, and can close."], "caution": "Some of these results are doubtful; see the notes after them.", "values": {"refractive_index_at_long_wavelengths": 2.69, "electronic_permittivity": 7.23, "refractive_index_at_589_nm": 3.01, "refractive_index_at_589_nm_by_polarisation": {"along a": 3.02, "along b": 3.02, "along c": 2.98}, "birefringence_at_long_wavelengths": 0.043, "birefringence_at_589_nm": 0.039, "abbe_number": null, "onset_of_direct_absorption_at_1_per_μm_eV": 1.83, "onset_above_band_gap_eV": 0.16, "onset_of_direct_absorption_at_10_per_μm_eV": 2.87, "direct_absorption_at_589_nm_per_μm": 3.9, "efficiency_of_an_ideal_solar_cell_0.5_μm_thick_by_direct_absorption_percent": 24.1}, "structure": {"cell": {"a": 15.086, "b": 7.465, "c": 10.569}, "sites": [["Ag", "4a", 0.0124, 0.0159, 0], ["Ag", "4a", 0.0614, 0.2336, 0.2249], ["Ag", "4a", 0.0683, 0.5719, 0.9067], ["Ag", "4a", 0.0888, 0.608, 0.5811], ["Ag", "4a", 0.1326, 0.2696, 0.7566], ["Ag", "4a", 0.2242, 0.0029, 0.9704], ["Ag", "4a", 0.231, 0.8769, 0.5771], ["Ag", "4a", 0.2402, 0.6304, 0.7919], ["Si", "4a", 0.1233, 0.7325, 0.2379], ["S", "4a", 0.0075, 0.728, 0.1216], ["S", "4a", 0.1134, 0.8259, 0.7562], ["S", "4a", 0.1203, 0.2692, 0.994], ["S", "4a", 0.1215, 0.5024, 0.3589], ["S", "4a", 0.1277, 0.9646, 0.3581], ["S", "4a", 0.2359, 0.7283, 0.1165]], "relaxed_in": "r²SCAN", "starting_structure": "a calculated one from the Materials Project"}, "ground_state": {"method": "r²SCAN", "program": "dft", "energy_above_hull_meV_per_atom": 0, "magnetic_order": "none"}, "notes_on_the_results": {"notes": ["Every transition is moved up by 0.59 eV, which makes the least direct gap 1.67 eV, as in HSE06. That is also its band gap.", "The transition across r²SCAN's least direct gap, at Γ, is weak: its Kane energy 2|p|²/m is 0.29 eV, as a mean over polarisations (0.88 along a, 0.00 along b and 0.00 along c). The first transition at that point whose mean Kane energy is 1 eV or more lies 0.20 eV higher.", "Some polarisation reaches 1 per μm at 1.80 eV, and at 1.93 eV all of them do, a spread of 0.13 eV. By axis, it is first reached at 1.81 eV along a, 1.93 eV along b and 1.80 eV along c.", "Up to 9 eV, the mean ε₂, smoothed by 0.1 eV, has a peak of 8.1 at 6.1 eV.", "Light of 589 nm lies above the direct gap, so the index there is the real part of a complex one, which we haven't tested and which can change fast with the wavelength. The mean index rises by 0.0279 from 656 to 486 nm, for an Abbe number of 72.1, which doesn't count, since the crystal absorbs at or near those wavelengths.", "Sunlight (AM1.5G) offers 23.4 mA/cm² above the band gap of 1.67 eV, of which a film 500 nm thick on a mirror, with no reflection at its front, absorbs 19.2. With only the radiative loss of a perfect absorber with that gap, a film's efficiency would be 24.1%."]}, "run_times": {"this_property": ["HSE06 single point with band energies (60 atoms, 4 k-points, bands at 1 k-point): 81 s on 32 vCPUs (Intel Xeon).", "r²SCAN single point with independent-particle optics (60 atoms, 18 k-points, 612 bands, k·p interpolation between the k-points): 5.4 min on 16 vCPUs (Intel Xeon).", "r²SCAN single point with independent-particle optics (60 atoms, 18 k-points, 1 k-point for the optics, 82 empty bands): 3.2 min on 16 vCPUs (Intel Xeon).", "Together these used 3.0 vCPU-hours."]}}